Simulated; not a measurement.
{"formula": "CaHf4(PO4)6", "space_group": "R-3", "property": "band gap", "method": {"name": "HSE06, without phonons or spin–orbit coupling, but for the values that name the coupling", "program": "dft"}, "notes": ["The change that spin–orbit coupling makes to the gap is from HSE06 made self-consistent with it.", "Coordinates of k are in the reciprocal axes of the conventional cell."], "structure": {"cell": {"a": 8.798, "c": 22.595}, "sites": [["Ca", "3a", 0, 0, 0], ["Hf", "6c", 0, 0, 0.1482], ["Hf", "6c", 0, 0, 0.3602], ["P", "18f", 0.0096, 0.2923, 0.7474], ["O", "18f", 0.0064, 0.1958, 0.8043], ["O", "18f", 0.0097, 0.8282, 0.9162], ["O", "18f", 0.0438, 0.2131, 0.4088], ["O", "18f", 0.0456, 0.2099, 0.6938]], "relaxed_in": "r²SCAN", "starting_structure": "a guess, made by putting other elements into another crystal's structure, and relaxing or resizing it with learned potentials"}, "values": {"band_gap_eV": 6.86, "gap_type": "direct", "valence_top_at": "zone-boundary point k = (0, 0, 1.5)", "conduction_bottom_at": "zone-boundary point k = (0, 0, 1.5)", "least_direct_gap_eV": 6.86, "band_gap_with_spin_orbit_eV": 6.85, "least_direct_gap_with_spin_orbit_eV": 6.85}, "ground_state": {"method": "r²SCAN", "program": "dft", "energy_above_hull_meV_per_atom": 0, "band_gap_eV": 5.6, "band_gap_with_spin_orbit_eV": 5.58, "magnetic_order": "none"}, "notes_on_the_results": {"notes": ["The valence bands are as high at Γ, to within 0.01 eV."], "on_the_method": {"known_error": "In our tests on 19 crystals other than halides to which it gave over 6 eV, HSE06 missed the measured gap, mostly an edge of absorption, by 0.65 eV on average, and was usually too narrow."}}, "run_times": {"this_property": ["HSE06 single point with band energies (35 atoms, 16 k-points, bands at 2 k-points): 47 s on 16 vCPUs (AMD EPYC).", "HSE06 single point (35 atoms, 2×2×2 k-mesh): 20 s on 16 vCPUs (AMD EPYC).", "HSE06+SOC single point (35 atoms, 2×2×2 k-mesh): 60 s on 32 vCPUs (AMD EPYC).", "Together these used 50 vCPU-minutes."]}}